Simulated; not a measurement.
{"material": "amorphous Ge₃₅Sb₃₄Se₃₁", "family": "selector and phase-change alloys", "design": {"base": "Sb", "second": "Se", "second_percent": 31, "third": "Ge", "third_percent": 35, "fourth": null, "fourth_percent": 0}, "nominal_atomic_percent": {"Ge": 35.0, "Sb": 34.0, "Se": 31.0}, "method": "One cell of this glass, which learned potentials quenched from the melt and DFT then relaxed. One cell's values scatter about the glass's. The melts were cooled under a load, which was chosen to bring six trial glasses near their measured densities. So fast a quench leaves more disorder than a real glass has, and the composition may really crystallise or unmix. VASP then calculated the cells in r²SCAN+rVV10 at one k-point, without spin. A cell counts as relaxed if no force is over 0.15 eV/Å. A learned potential proposes how the ions follow a strain or a field, and directions in which it slides are pinned. That can leave one cell's modulus a fifth too high. The moduli are Voigt's averages, an upper bound. Neighbours are counted within 0.4 Å of the sum of their covalent radii but not across four-membered rings, and their means are over the atoms. The mean bond length averages each kind of bond's median. The formation energy is from the elements' crystals and molecules, whose runs had their own cutoff and k-meshes, with no correction. The electrons' responses are plain r²SCAN's. The spectrum is of independent electrons on a finer mesh, with the empty bands raised by HSE06's shift. Tauc's line is fitted where α is 100,000 to 400,000 per cm. The index is at 1550 nm, from that spectrum alone. The index leaves out the defects' absorption, below the Tauc gap or under 0.25 eV in r²SCAN. A nearly gapless cell's index can be a fifth from the others'.", "check_against_measurements": {"summary": "Against measurements on chalcogenide films and glasses, this method's mean error, and its root-mean-square error in a change, were: density 3% low and 4% (32 cases, and 1 with no value); Young's modulus 14% low and 20% (32 cases); index 7% high and 11% (18 cases); dielectric constant κ 4% high and 24% (8 cases, and 2 with no value); Tauc gap 22% low and 29% (27 cases). Over amorphous materials of all sorts, they were 1% high and 2% for 50 bond lengths, and 1% high and 13% for 53 coordination numbers. Between like materials the Tauc gap did no better than predicting no change. There were too few cases to judge dielectric constant κ. No formation energy or thermal conductivity was compared.", "properties": {"density": {"bar": "met", "least_change_taken_as_resolved": "10%"}, "Young's modulus": {"bar": "missed, with an error in a change of 20%, against a bar of 13% and 44% for predicting no change", "least_change_taken_as_resolved": "22%"}, "refractive index": {"bar": "missed, with an error in a change of 11%, against a bar of 3.5% and 22% for predicting no change", "least_change_taken_as_resolved": "13%"}, "mean bond length": {"bar": "missed, with an error in a change of 2.7% among films, against a bar of 2% and 22% for predicting no change", "least_change_taken_as_resolved": "4%"}, "mean coordination number": {"bar": "missed, with an error in a change of 13% (15% among films), against a bar of 10% and 69% for predicting no change", "least_change_taken_as_resolved": "17%"}}, "failed": {"Tauc gap, between like materials": "an error in a change of 29%, against a bar of 9% and 24% for predicting no change"}}, "atoms_in_the_cell": {"Ge": 35, "Sb": 34, "Se": 31}, "density_g_per_cm3": 5.31, "youngs_modulus_gpa": 32.82, "mean_coordination": 3.12, "mean_bond_length_angstrom": 2.619, "formation_energy_ev_per_atom": -0.02, "refractive_index": 4.615, "tauc_gap_ev": 0.608, "bulk_modulus_gpa": 22.967, "shear_modulus_gpa": 13.005, "electronic_dielectric_constant": 17.163, "hse06_gap_between_levels_at_gamma_ev": 0.754, "failures": [], "structure_from_the_learned_potential": {"cubic_cell_side_angstrom": 14.136, "positions_angstrom": {"Ge": [[1.118, 8.754, 12.535], [4.26, 9.869, 3.191], [8.657, 4.558, 5.537], [3.953, 0.793, 12.478], [13.75, 4.748, 6.68], [12.699, 0.839, 10.496], [11.532, 4.954, 8.047], [12.406, 12.055, 4.43], [5.18, 9.749, 0.831], [7.763, 3.244, 9.015], [2.446, 10.151, 11.0], [11.002, 12.679, 1.402], [2.323, 11.495, 3.516], [4.166, 1.817, 9.136], [8.381, 10.628, 2.216], [11.973, 5.397, 13.982], [6.454, 1.386, 10.02], [0.791, 2.372, 13.08], [6.723, 3.668, 6.826], [4.933, 8.178, 6.194], [6.333, 12.819, 3.434], [14.018, 8.124, 1.556], [9.289, 9.993, 10.236], [7.449, 2.922, 2.894], [7.401, 13.392, 9.274], [0.708, 14.097, 13.744], [10.662, 2.014, 1.179], [1.497, 1.321, 5.983], [11.199, 6.498, 4.448], [7.03, 6.726, 3.112], [1.671, 3.026, 4.229], [11.563, 8.952, 10.116], [11.203, 6.482, 10.024], [12.763, 8.339, 12.261], [3.789, 0.996, 6.858]], "Sb": [[1.519, 5.988, 1.303], [12.23, 1.592, 3.333], [13.819, 3.841, 0.94], [4.512, 12.599, 6.367], [11.496, 8.04, 0.531], [4.834, 10.948, 11.965], [4.72, 5.432, 7.24], [10.244, 13.641, 3.787], [5.629, 1.948, 5.094], [12.31, 0.495, 7.802], [9.165, 5.146, 2.974], [11.09, 12.134, 8.28], [7.575, 9.637, 8.181], [0.155, 13.054, 6.24], [12.291, 9.444, 5.239], [3.321, 4.328, 9.606], [3.989, 4.246, 4.674], [8.933, 11.512, 6.387], [0.432, 14.113, 2.294], [4.863, 6.737, 13.144], [0.835, 7.372, 9.247], [5.822, 8.42, 11.073], [7.226, 5.826, 9.522], [8.386, 8.731, 12.346], [0.916, 11.916, 9.716], [5.564, 4.501, 11.439], [9.611, 12.624, 10.665], [13.309, 12.726, 11.92], [10.28, 2.545, 8.346], [2.094, 6.278, 12.634], [5.549, 11.512, 9.124], [13.486, 9.791, 8.491], [9.113, 6.029, 11.628], [4.843, 5.516, 2.119]], "Se": [[6.394, 11.929, 1.088], [3.041, 0.14, 10.393], [3.12, 8.601, 9.284], [11.293, 0.219, 13.835], [7.136, 7.413, 5.363], [10.607, 1.863, 10.977], [6.1, 3.549, 1.012], [3.911, 13.446, 3.737], [9.961, 6.305, 6.809], [7.342, 8.43, 1.376], [6.194, 10.554, 4.482], [3.135, 2.974, 13.004], [10.316, 8.692, 3.746], [10.081, 3.924, 13.902], [1.241, 9.821, 0.497], [12.925, 5.892, 11.679], [6.318, 0.812, 12.367], [3.025, 13.337, 13.944], [8.484, 1.121, 1.651], [0.099, 2.669, 10.845], [0.215, 8.614, 3.875], [2.277, 11.199, 6.05], [3.604, 7.759, 4.13], [10.106, 2.677, 5.549], [2.175, 2.209, 2.123], [9.902, 10.966, 0.22], [0.582, 2.766, 7.676], [13.945, 4.559, 4.28], [13.105, 11.705, 2.112], [1.058, 6.647, 6.781], [7.734, 13.761, 6.92]]}}, "structure_relaxed_by_dft": {"cubic_cell_side_angstrom": 14.187, "positions_angstrom": {"Ge": [[1.195, 8.874, 12.627], [4.144, 9.841, 3.309], [8.669, 4.656, 5.542], [3.891, 0.855, 12.456], [13.866, 4.712, 6.833], [12.757, 0.734, 10.414], [11.59, 4.915, 8.012], [12.352, 12.253, 4.502], [5.022, 9.553, 0.941], [7.871, 3.343, 9.039], [2.564, 10.195, 11.008], [10.995, 12.737, 1.356], [2.193, 11.319, 4.086], [4.189, 1.881, 9.121], [8.28, 10.761, 2.179], [12.06, 5.417, 13.997], [6.467, 1.49, 10.024], [0.716, 2.391, 13.102], [6.758, 3.702, 6.848], [4.926, 8.174, 6.369], [6.19, 12.835, 3.347], [13.988, 8.28, 1.584], [9.46, 10.051, 10.29], [7.468, 2.928, 2.838], [7.498, 13.532, 9.344], [0.645, 14.145, 13.757], [10.69, 1.998, 0.986], [1.537, 1.296, 6.073], [11.243, 6.587, 4.329], [7.02, 6.776, 3.172], [1.607, 2.985, 4.302], [11.714, 8.949, 10.101], [11.373, 6.471, 9.983], [12.903, 8.412, 12.287], [3.845, 0.92, 6.876]], "Sb": [[1.456, 6.132, 1.355], [12.194, 1.632, 3.209], [13.924, 3.866, 0.981], [4.643, 12.553, 6.372], [11.493, 8.069, 0.421], [4.974, 11.106, 11.904], [4.688, 5.405, 7.265], [10.166, 13.774, 3.687], [5.733, 1.925, 5.119], [12.496, 0.395, 7.641], [9.137, 5.19, 2.967], [11.189, 12.131, 8.342], [7.74, 9.647, 8.234], [0.325, 13.032, 6.177], [12.181, 9.582, 5.223], [3.348, 4.369, 9.69], [3.982, 4.136, 4.76], [9.047, 11.617, 6.461], [0.36, 14.16, 2.296], [4.944, 6.876, 13.343], [0.873, 7.413, 9.283], [5.988, 8.506, 11.25], [7.29, 5.954, 9.442], [8.618, 8.674, 12.418], [1.025, 11.952, 9.666], [5.637, 4.688, 11.453], [9.726, 12.764, 10.727], [13.449, 12.709, 11.87], [10.314, 2.488, 8.223], [2.17, 6.394, 12.763], [5.758, 11.548, 9.13], [13.64, 9.812, 8.456], [9.231, 5.974, 11.509], [4.744, 5.585, 2.305]], "Se": [[6.16, 11.818, 1.027], [2.952, 0.232, 10.366], [3.235, 8.47, 9.441], [11.329, 0.14, 13.764], [7.157, 7.473, 5.422], [10.544, 1.518, 10.905], [5.859, 3.534, 1.146], [3.742, 13.364, 3.871], [10.095, 6.358, 6.721], [7.31, 8.472, 1.422], [6.178, 10.612, 4.453], [3.045, 3.047, 12.935], [10.282, 8.763, 3.664], [10.187, 3.903, 13.74], [1.2, 9.985, 0.532], [13.061, 5.939, 11.721], [6.268, 0.916, 12.381], [2.99, 13.485, 13.99], [8.465, 1.186, 1.438], [13.867, 2.805, 11.021], [0.102, 8.653, 3.952], [2.8, 10.747, 6.488], [3.604, 7.706, 4.318], [10.052, 2.721, 5.528], [2.119, 2.252, 2.149], [9.847, 11.033, 0.188], [0.688, 2.759, 7.809], [13.934, 4.537, 4.443], [13.072, 11.771, 2.189], [1.083, 6.646, 6.828], [7.937, 13.903, 7.012]]}}, "run_times": ["melt and quench on a learned NEP in LAMMPS, and an anneal on PET-MAD-S 1.6, 6 runs (100 atoms): 986 to 1,136 s each on 4 vCPUs (AMD EPYC).", "r²SCAN+rVV10 relaxation in VASP, 6 runs (100 atoms): 330 to 997 s each on 16 vCPUs (AMD EPYC, Intel Xeon).", "r²SCAN response to a field in VASP, 4 runs (100 atoms): 2,647 to 3,670 s each on 16 vCPUs (AMD EPYC).", "r²SCAN+rVV10 elastic constants in VASP, 6 runs (100 atoms): 804 to 1,261 s each on 16 vCPUs (AMD EPYC, Intel Xeon).", "HSE06 levels in VASP, 4 runs (100 atoms): 147 to 191 s each on 16 vCPUs (AMD EPYC, Intel Xeon).", "r²SCAN optical spectrum in VASP, 4 runs (100 atoms): 525 to 797 s each on 16 vCPUs (AMD EPYC, Intel Xeon).", "r²SCAN+rVV10 force constants in VASP, 2 runs (100 atoms): 482 to 731 s each on 16 vCPUs (AMD EPYC)."]}